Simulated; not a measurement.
{"formula": "Ba3MoO6", "space_group": "P2_1/c", "property": "Seebeck coefficient against doping and temperature", "of": {"carriers": "electrons"}, "method": {"name": "Boltzmann equation at a constant relaxation time, on r²SCAN's bands with spin–orbit coupling", "program": "The DFT code and BoltzTraP2 26.3.1", "known_error": "In our only tests with gaps over 1 eV in r²SCAN, on three oxides and TiCoSb, whose gaps reach 2.2 eV, it fell short of all 14 measured coefficients, typically by a third. Our checks add no k-points between the lines that a note describes, so a value can occasionally be off by several times what they show, above all where many bands cross near an edge, as in a supercell."}, "notes": ["Each mass is that of one parabolic band with as many electrons and the same conductivity or Seebeck coefficient.", "The values without an axis are for grains of all orientations side by side. In so low a symmetry the axes are the conductivity's principal ones, which are found anew at each doping and temperature.", "While one sign of carrier conducts, the coefficient depends on how the relaxation time changes with energy, and not on its length. The second set of values has scattering in proportion to the density of states, which in doped crystals missed measurements by more, nearly always falling short, and sometimes had the wrong sign.", "The highest power factor is sought among the dopings of 10¹⁷ to 10²¹ per cm³ that give the coefficient the carriers' own sign, and leave the Fermi level within 0.5 eV of the gap.", "Doping only moves the Fermi level in the static crystal's bands, which is crude at 10²¹ per cm³. Phonon drag and polarons are left out, and whether the crystal can be so doped or so heated isn't calculated.", "The remaining notes are on the crystal's structure and ground state.", "The gap in r²SCAN is typically 20 to 30% too narrow, by our tests."], "values": {"net_doping_per_cm3": [1e+18, 1e+19, 1e+20, 1e+21], "seebeck_coefficient_microvolt_per_K": {"300 K": [-550, -356, -188, -64], "600 K": [-671, -473, -281, -112], "900 K": [-725, -527, -330, -145]}, "seebeck_coefficient_with_scattering_by_density_of_states_microvolt_per_K": {"300 K": [-446, -253, -98, -25], "600 K": [-572, -375, -191, -51], "900 K": [-642, -444, -251, -80]}, "seebeck_coefficient_by_axis_microvolt_per_K": {"best conducting": {"300 K": [-542, -349, -182, -63], "600 K": [-666, -468, -277, -110], "900 K": [-722, -524, -327, -143]}, "second": {"300 K": [-540, -347, -181, -63], "600 K": [-664, -466, -275, -111], "900 K": [-721, -523, -327, -144]}, "third": {"300 K": [-579, -384, -208, -67], "600 K": [-687, -489, -294, -116], "900 K": [-734, -536, -338, -148]}}, "conductivity_over_relaxation_time_1e18_per_ohm_m_s": {"300 K": [0.028, 0.28, 2.7, 23], "600 K": [0.024, 0.24, 2.3, 20], "900 K": [0.019, 0.19, 1.9, 16]}, "conductivity_over_relaxation_time_by_axis_1e18_per_ohm_m_s": {"best conducting": {"300 K": [0.034, 0.33, 3.1, 25], "600 K": [0.027, 0.27, 2.7, 22], "900 K": [0.022, 0.21, 2.1, 17]}, "second": {"300 K": [0.032, 0.31, 2.9, 23], "600 K": [0.025, 0.25, 2.5, 20], "900 K": [0.02, 0.2, 1.9, 16]}, "third": {"300 K": [0.019, 0.19, 2.0, 20], "600 K": [0.019, 0.19, 1.9, 17], "900 K": [0.016, 0.16, 1.6, 14]}}, "fermi_level_above_the_conduction_band_bottom_eV": {"300 K": [-0.09, -0.03, 0.05, 0.18], "600 K": [-0.25, -0.13, -0.01, 0.16], "900 K": [-0.45, -0.27, -0.09, 0.12]}, "conductivity_mass_in_electron_masses": {"300 K": [1.0, 1.0, 1.1, 1.2], "600 K": [1.2, 1.2, 1.2, 1.4], "900 K": [1.5, 1.5, 1.5, 1.8]}, "seebeck_mass_in_electron_masses": {"300 K": [1.5, 1.6, 1.9, 2.2], "600 K": [2.0, 2.0, 2.0, 2.1], "900 K": [2.0, 2.0, 2.0, 1.9]}, "highest_power_factor_over_relaxation_time_1e10_W_per_m_K2_s": {"300 K": 12, "600 K": 27, "900 K": 35}, "doping_at_that_power_factor_per_cm3": {"300 K": 4e+20, "600 K": 5e+20, "900 K": 7e+20}, "seebeck_coefficient_at_that_power_factor_microvolt_per_K": {"300 K": -115, "600 K": -156, "900 K": -177}, "gap_of_these_bands_eV": 2.56}, "structure": {"cell": {"a": 6.138, "b": 6.291, "c": 10.621, "beta": 124.56}, "sites": [["Ba", "2a", 0, 0, 0], ["Ba", "4e", 0.259, 0.0399, 0.7477], ["Mo", "2d", 0.5, 0, 0.5], ["O", "4e", 0.2007, 0.0384, 0.2911], ["O", "4e", 0.2896, 0.6749, 0.0413], ["O", "4e", 0.3901, 0.251, 0.0583]], "relaxed_in": "r²SCAN", "starting_structure": "a calculated one from the Alexandria database"}, "ground_state": {"method": "r²SCAN", "program": "dft", "energy_above_hull_meV_per_atom": 23, "magnetic_order": "none"}, "notes_on_the_results": {"notes": ["The bands have a gap of 2.56 eV, against a gap of 2.56 eV without spin–orbit coupling.", "Within 0.3 eV of their bottom, the conduction bands have minima at Γ (one valley), at the zone-boundary point k = (0.5, 0.5, −0.5) (one valley, 0.05 eV higher) and at the zone-boundary point k = (0.5, 0.5, −0.5) (one valley, 0.07 eV higher). Here k is in the reciprocal axes of the conventional cell. Valleys with a barrier of under 15 meV between them count as one. Where two bands cross, the interpolation can make the crossing look like a valley.", "The sums count the calculated bands' states within 1.2 eV of the band edges, with BoltzTraP2's limit on the Fermi function's argument (fd._FD_XMAX) set to 60. For the second set, our script finds the mean squared velocity at each energy in bins of 0.005 meV, on up to eight randomly shifted k-meshes.", "BoltzTraP2 interpolated the bands from 442 k-points that symmetry leaves distinct, and misses further points near the edges by about 1 meV. The crystal's lattice planes lie up to 8.7 Å apart, so each k-point near a band edge was put on a line of 16 across the zone, at right angles to those planes. As a check, the sums were repeated with lines of half as many, and with a Fourier series that is smoother from one line to the next, each time with other random shifts. That changes the given tables of Seebeck coefficients and conductivities by 2% or less, with a coefficient's size taken as at least 86 μV/K and at most 500."]}, "run_times": {"this_property": ["r²SCAN+SOC single point with band energies, 2 runs (20 atoms, 36 k-points): 28 s (bands at 39 k-points) and 74 s (bands at 139 k-points) on 16 vCPUs (AMD EPYC).", "r²SCAN+SOC single point with band energies, 2 runs (20 atoms, 36 k-points, bands at 155 k-points): 60 s to 4.2 min each on 16 vCPUs (Intel Xeon).", "BoltzTraP2, band interpolation and Boltzmann transport, 3 runs (20 atoms, 24 bands): from 28 s (226 irreducible k-points) to 35 s (442 irreducible k-points) on 4 vCPUs (AMD EPYC), summing to 95 s.", "BoltzTraP2, band interpolation and search for valleys (20 atoms, 24 bands, 138 irreducible k-points): 2 s on 4 vCPUs (Intel Xeon).", "Together these used 1.9 vCPU-hours."]}}